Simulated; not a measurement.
{"material": "amorphous Si₅₆C₃₁H₇O₆ at 2.171 g/cm³", "family": "covalent amorphous films", "design": {"base": "Si", "second": "H", "second_percent": 7, "third": "C", "third_percent": 31, "fourth": "O", "fourth_percent": 6, "packing": 88}, "nominal_atomic_percent": {"C": 31.0, "H": 7.0, "O": 6.0, "Si": 56.0}, "method": "One cell of this glass, which learned potentials quenched from the melt and DFT then relaxed. One cell's values scatter about the glass's. Springs hindered gas molecules from forming while it was hot, and O from bonding to C or H. The density is an input. So fast a quench leaves far more dangling bonds than a real film has, and the composition may really crystallise or unmix. VASP then calculated the cells in r²SCAN+rVV10 at one k-point, without spin. A cell counts as relaxed if no force is over 0.15 eV/Å. A learned potential proposes how the ions follow a strain or a field, and directions in which it slides are pinned. That can leave one cell's modulus a fifth too high. The moduli are Voigt's averages, an upper bound. Neighbours are counted within 0.4 Å of the sum of their covalent radii but not across four-membered rings, and their means are over the atoms other than hydrogen. The mean bond length averages each kind of bond's median, and leaves out bonds to hydrogen. The formation energy is from the elements' crystals and molecules, whose runs had their own cutoff and k-meshes, with no correction. The electrons' responses are plain r²SCAN's. The spectrum is of independent electrons on a finer mesh, with the empty bands raised by HSE06's shift. The index is at 633 nm, from ε∞ in a finite field, with that spectrum's dispersion. A defect's absorption can pull a cell's index below √ε∞.", "check_against_measurements": {"summary": "Against measurements on deposited films, at their measured densities, this method's mean error, and its root-mean-square error in a change, were: Young's modulus 15% high and 31% (9 cases, and 4 with no value); index 31% high and 76% (10 cases, and 7 with no value); dielectric constant κ 4% low and 23% (13 cases, and 1 with no value). Over amorphous materials of all sorts, they were 1% high and 2% for 50 bond lengths, and 1% high and 13% for 53 coordination numbers. The index did no better than predicting no change. No formation energy or thermal conductivity was compared.", "properties": {"Young's modulus": {"bar": "missed, with an error in a change of 31%, against a bar of 22% and 143% for predicting no change", "least_change_taken_as_resolved": "37%"}, "dielectric constant κ": {"bar": "missed, with an error in a change of 23%, against a bar of 15% and 40% for predicting no change", "least_change_taken_as_resolved": "27%"}, "mean bond length": {"bar": "missed, with an error in a change of 2.7% among films, against a bar of 2% and 22% for predicting no change", "least_change_taken_as_resolved": "4%"}, "mean coordination number": {"bar": "missed, with an error in a change of 13% (15% among films), against a bar of 10% and 69% for predicting no change", "least_change_taken_as_resolved": "17%"}}, "failed": {"refractive index": "an error in a change of 76%, against a bar of 3.5% and 18% for predicting no change"}}, "atoms_in_the_cell": {"C": 32, "H": 6, "O": 7, "Si": 58}, "density_g_per_cm3": 2.171, "youngs_modulus_gpa": 117.33, "mean_coordination": 3.691, "mean_bond_length_angstrom": 1.993, "formation_energy_ev_per_atom": -0.033, "pressure_gpa": -5.756, "bulk_modulus_gpa": 56.81, "shear_modulus_gpa": 50.758, "failures": [], "structure_from_the_learned_potential": {"cubic_cell_side_angstrom": 11.769, "positions_angstrom": {"C": [[10.426, 5.609, 3.756], [5.696, 4.936, 10.229], [11.386, 5.127, 0.907], [10.317, 2.853, 5.067], [8.667, 7.834, 4.616], [6.463, 3.064, 1.2], [1.264, 1.534, 9.268], [6.774, 2.985, 4.303], [4.096, 11.318, 4.025], [4.148, 2.018, 5.717], [9.466, 3.12, 2.232], [4.082, 2.171, 10.957], [1.379, 1.246, 4.059], [9.425, 7.489, 1.453], [5.647, 6.744, 0.633], [1.382, 2.435, 1.053], [8.459, 4.956, 11.728], [3.466, 3.775, 8.398], [1.708, 4.262, 10.648], [7.262, 2.326, 10.507], [2.508, 11.707, 1.351], [0.859, 4.1, 3.395], [8.41, 5.008, 6.041], [10.473, 2.65, 11.128], [6.508, 2.959, 7.606], [5.85, 7.859, 3.168], [2.245, 9.164, 2.935], [1.25, 3.301, 6.394], [3.772, 2.42, 2.587], [7.598, 5.435, 2.908], [6.765, 0.322, 5.71], [11.053, 0.386, 1.648]], "H": [[10.383, 6.723, 10.727], [6.144, 0.341, 0.455], [8.698, 7.536, 7.391], [5.386, 5.533, 7.36], [9.176, 9.45, 11.296], [8.714, 0.962, 3.683]], "O": [[8.781, 4.186, 8.995], [4.585, 9.747, 1.407], [7.063, 9.192, 0.896], [4.985, 4.869, 2.858], [7.772, 7.437, 10.761], [8.553, 0.889, 0.839], [11.006, 5.16, 6.701]], "Si": [[4.865, 8.107, 4.756], [6.035, 2.061, 5.845], [5.663, 8.521, 1.433], [1.009, 6.404, 1.378], [2.299, 5.28, 9.08], [0.289, 3.644, 11.697], [8.793, 3.517, 10.508], [5.455, 3.248, 2.75], [1.696, 10.643, 11.741], [3.382, 1.339, 4.098], [10.515, 8.525, 4.679], [2.292, 11.552, 9.396], [8.104, 6.874, 6.206], [3.167, 1.643, 0.847], [8.471, 0.177, 6.341], [0.847, 0.08, 5.513], [11.517, 1.286, 10.36], [8.992, 6.647, 3.136], [8.829, 2.424, 3.875], [10.902, 4.319, 2.519], [1.204, 8.77, 1.503], [7.107, 1.459, 0.378], [5.704, 3.269, 11.169], [8.347, 8.448, 0.202], [0.517, 2.826, 4.692], [8.276, 3.705, 7.47], [2.985, 10.722, 5.565], [6.991, 6.041, 11.197], [2.991, 2.888, 6.83], [0.874, 5.122, 6.973], [8.009, 4.14, 1.585], [10.21, 10.924, 2.79], [2.625, 2.833, 9.863], [5.838, 6.387, 5.969], [2.554, 8.597, 4.629], [11.25, 11.225, 11.685], [2.267, 3.608, 2.216], [3.431, 10.455, 2.424], [3.586, 0.577, 7.228], [7.14, 8.922, 4.091], [4.396, 6.02, 11.123], [0.91, 7.223, 5.579], [9.859, 2.09, 6.772], [5.296, 4.221, 8.461], [5.85, 10.844, 4.752], [1.005, 0.918, 2.149], [10.395, 10.839, 5.149], [10.09, 4.706, 5.39], [0.556, 5.968, 3.678], [4.505, 0.746, 9.602], [7.1, 4.773, 4.684], [0.575, 1.738, 7.405], [9.939, 1.758, 1.051], [10.7, 8.723, 2.224], [9.969, 6.09, 0.236], [2.624, 5.073, 0.361], [6.75, 1.495, 8.886], [5.952, 6.142, 2.42]]}}, "structure_relaxed_by_dft": {"cubic_cell_side_angstrom": 11.769, "positions_angstrom": {"C": [[10.418, 5.639, 3.761], [5.715, 4.913, 10.194], [11.396, 5.159, 0.899], [10.351, 2.853, 5.072], [8.557, 7.845, 4.64], [6.483, 3.044, 1.173], [1.312, 1.485, 9.295], [6.826, 2.947, 4.259], [4.124, 11.332, 4.026], [4.173, 2.063, 5.689], [9.486, 3.118, 2.232], [4.11, 2.134, 10.918], [1.399, 1.273, 4.051], [9.396, 7.507, 1.45], [5.633, 6.716, 0.595], [1.386, 2.441, 1.013], [8.471, 4.954, 11.721], [3.476, 3.81, 8.395], [1.714, 4.274, 10.632], [7.299, 2.281, 10.476], [2.533, 11.73, 1.355], [0.864, 4.121, 3.381], [8.425, 4.978, 6.03], [10.497, 2.656, 11.141], [6.532, 2.939, 7.587], [5.728, 7.797, 3.152], [2.197, 9.241, 2.981], [1.261, 3.381, 6.375], [3.782, 2.429, 2.555], [7.595, 5.43, 2.887], [6.782, 0.368, 5.688], [11.063, 0.379, 1.677]], "H": [[10.367, 6.769, 10.723], [6.165, 0.308, 0.444], [8.641, 7.49, 7.441], [5.362, 5.516, 7.268], [9.087, 9.491, 11.293], [8.768, 0.929, 3.698]], "O": [[8.772, 4.219, 8.995], [4.545, 9.729, 1.41], [7.022, 9.168, 0.939], [4.988, 4.845, 2.85], [7.749, 7.442, 10.754], [8.573, 0.871, 0.867], [10.984, 5.184, 6.735]], "Si": [[4.711, 7.889, 4.743], [6.046, 2.099, 5.809], [5.612, 8.496, 1.436], [0.996, 6.474, 1.376], [2.281, 5.253, 9.063], [0.287, 3.673, 11.696], [8.811, 3.515, 10.498], [5.476, 3.223, 2.73], [1.731, 10.666, 11.735], [3.4, 1.362, 4.078], [10.438, 8.545, 4.694], [2.278, 11.353, 9.349], [8.076, 6.834, 6.232], [3.188, 1.635, 0.824], [8.402, 0.316, 6.564], [0.886, 0.101, 5.509], [11.619, 1.273, 10.481], [8.957, 6.669, 3.141], [8.861, 2.411, 3.875], [10.901, 4.343, 2.513], [1.158, 8.854, 1.532], [7.135, 1.425, 0.359], [5.732, 3.226, 11.147], [8.3, 8.459, 0.203], [0.534, 2.855, 4.685], [8.311, 3.699, 7.472], [3.03, 10.768, 5.62], [7.009, 6.023, 11.176], [2.983, 2.905, 6.822], [0.855, 5.171, 6.966], [8.023, 4.129, 1.568], [10.215, 10.984, 2.871], [2.654, 2.812, 9.88], [5.838, 6.272, 5.92], [2.502, 8.674, 4.679], [11.232, 11.169, 11.688], [2.272, 3.609, 2.206], [3.421, 10.471, 2.438], [3.593, 0.684, 7.211], [6.896, 8.83, 4.245], [4.402, 5.957, 11.12], [0.831, 7.282, 5.566], [9.94, 2.118, 6.811], [5.313, 4.131, 8.466], [5.937, 11.001, 4.618], [1.033, 0.929, 2.139], [10.39, 10.856, 5.256], [10.113, 4.708, 5.393], [0.554, 5.996, 3.667], [4.537, 0.647, 9.544], [7.129, 4.728, 4.646], [0.717, 1.737, 7.412], [9.959, 1.76, 1.053], [10.629, 8.758, 2.23], [9.966, 6.11, 0.226], [2.603, 5.085, 0.387], [6.846, 1.405, 8.834], [5.942, 6.117, 2.389]]}}, "run_times": ["melt and quenches on learned NEPs in LAMMPS, and an anneal on PET-MAD-S 1.6, 6 runs (103 to 107 atoms): 2,704 to 3,799 s each on 4 vCPUs (AMD EPYC, Intel Xeon).", "r²SCAN+rVV10 relaxation in VASP, 5 runs (103 to 107 atoms): 485 to 1,060 s each on 16 vCPUs (AMD EPYC, Intel Xeon).", "r²SCAN response to a field in VASP, with no result: 58 s on 16 vCPUs (Intel Xeon).", "r²SCAN+rVV10 elastic constants in VASP, 5 runs (103 to 107 atoms): 979 to 2,693 s each on 16 vCPUs (AMD EPYC, Intel Xeon).", "HSE06 levels in VASP, 3 runs (103 to 107 atoms): 95 to 162 s each on 16 vCPUs (AMD EPYC, Intel Xeon).", "r²SCAN optical spectrum in VASP, 3 runs (103 to 107 atoms): 404 to 622 s each on 16 vCPUs (AMD EPYC, Intel Xeon).", "r²SCAN response to a field in VASP, 2 runs (103 to 107 atoms): 1,191 to 3,506 s each on 16 vCPUs (AMD EPYC, Intel Xeon).", "r²SCAN response to a field in VASP (again, by damped steps, as the Born charges had missed their sum rule), 2 runs (103 to 107 atoms): 4,467 to 5,349 s each on 16 vCPUs (AMD EPYC, Intel Xeon).", "r²SCAN+rVV10 force constants in VASP, 2 runs (103 to 107 atoms): 670 to 1,024 s each on 16 vCPUs (AMD EPYC, Intel Xeon)."]}